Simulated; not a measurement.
{"material": "amorphous SiO₂/largely crystalline HfO₂ with an oxide layer of 75% Ge and 25% Mg", "family": "dipole layers between amorphous silica and largely crystalline hafnia", "design": {"dopant": "Mg", "codopant": "Ge", "share": 75}, "added_cations_1e14_per_cm2": {"Ge": 5.44, "Mg": 1.81}, "method": "Learned potentials made this structure. NEP89 quenched the two films, and PET-MAD relaxed them, and then, with every mass set to 25 u, melted the middle of the stack at 5000 K, held it at 3200 K for 4.5 ps, cooled it to 1400 K in 9 ps and then to 100 K, and relaxed it. r²SCAN at 500 eV (PAW, Γ point, dipole correction) then relaxed it for up to 12 steps, towards 0.12 eV/Å. Atoms tagged 0 stayed where the potentials put them, and those tagged 2 moved as one body. The undoped stacks' and crystalline oxides' values were calculated beforehand in the DFT code, with the same PAW files. A threshold shift is the vacuum step of a blank, which is the same stack with a layer of HfO₂, less this stack's.", "check_against_measurements": "This method missed its check: for six elements, differences between mean shifts were 0.32 V off, where 0.25 was allowed and predicting no change gives 0.44. That supports a large change's direction, and not its size. The other quantities are unchecked. No measured shift was compared for Ge.", "limits": "There is no silicon channel, gate metal or fixed charge, and the layer was put at the interface by hand. The potentials have no explicit long-range electrostatics. PET-MAD's energies favour large dipoles more than r²SCAN's do, so it probably exaggerates differences between layers. The slab's free faces can set its gap. The melt's height is fixed by an assumed volume for each oxide, which the added thickness mostly repeats.", "note": "This is one small glass. Its step scatters from glass to glass by 0.6 to 1.2 V, depending on the layer, so only the mean of many is a prediction. A state's shares are as the DFT code divides it among the atoms, and another division would give other shares.", "zero_of_the_shifts": "The blank only adds HfO₂ to HfO₂, which should shift nothing, yet its vacuum step lies 0.26 ± 0.05 V from that of the stack with no layer, for an unknown cause. So the zero of these shifts is unsure by about that much, and those from the blank were mostly more negative than the measured ones. This layer's mean shift is negative from the blank and positive from the stack with no layer, so the calculation doesn't show which way it moves a threshold.", "threshold_shift_of_all_cells_V": {"mean": -0.193, "standard_error": 0.07, "cells": 127, "mean_from_the_stack_with_no_layer": 0.063}, "r2SCAN": {"vacuum_step_hafnia_less_silica_eV": -0.963, "slab_gap_eV": 3.081, "highest_filled_state_shares": {"O": 0.95, "Si": 0.0, "Hf": 0.03, "Ge": 0.01, "Mg": 0.01}, "lowest_empty_state_shares": {"O": 0.55, "Si": 0.07, "Hf": 0.01, "Ge": 0.35, "Mg": 0.02}, "threshold_shift_V": -0.376, "largest_force_left_eV_per_angstrom": 0.094, "dopants": {"Ge": {"effective_coordination_number": 3.94, "oxygen_bond_angstrom": 1.754, "share_of_its_oxygens_on_Si": 0.43, "share_of_its_oxygens_on_Hf": 0.52}, "Mg": {"effective_coordination_number": 5.1, "oxygen_bond_angstrom": 2.126, "share_of_its_oxygens_on_Si": 0.36, "share_of_its_oxygens_on_Hf": 0.82}}, "Si_O_Si_bridges": 41, "oxygens_on_one_Si": 14, "O_O_bonds": 0}, "structure_from_the_learned_potentials": {"cell_angstrom": [10.5, 10.5, 29.0], "elements": "O Si O O O O Si O O O Si O O O Si O O Si O Si O Si O O O Si O Si Si O Si Si O O O O Si O O O O O Si O O O O O Si Si Si Si O O O O O O O O Si O O Si Si Si O O Si O Si O Hf O O O Hf Hf Hf O O O Hf Hf O O O Hf Hf O O Hf O O O O Hf O O Hf Hf Hf O O O O O O Hf O Hf O O O O O Hf O Hf Hf O Hf O Hf O O O O O O Hf O Hf O O O O O Hf Hf O O O O O Ge Mg O O O O Ge Mg O Ge O Ge O O O O O Ge Ge O O", "tags": "1010111101100101101110101000101111011100001000010010101001000001011011002222222111221221121211111221122211222111212121212121212122112212121112111111111111111111111111", "positions_angstrom": [[4.511, 2.709, 12.347], [9.276, 6.598, 8.871], [0.972, 9.995, 9.626], [2.996, 5.014, 5.154], [6.819, 1.654, 11.162], [5.299, 7.738, 11.602], [9.696, 6.725, 14.391], [10.325, 8.134, 11.201], [1.563, 6.036, 6.885], [8.861, 6.227, 10.397], [10.332, 9.702, 10.764], [9.256, 2.443, 7.439], [2.486, 1.594, 8.879], [7.316, 2.111, 17.083], [8.118, 1.306, 7.328], [6.695, 9.641, 10.616], [0.074, 3.318, 11.646], [5.619, 5.34, 8.425], [2.743, 0.254, 11.323], [2.459, 0.18, 9.721], [2.05, 7.483, 15.42], [3.418, 9.474, 7.408], [1.681, 1.72, 13.208], [8.483, 7.932, 8.353], [2.168, 9.76, 13.839], [4.455, 5.193, 5.857], [5.246, 6.572, 5.495], [1.819, 4.564, 6.222], [8.397, 2.4, 15.955], [4.248, 5.209, 7.515], [1.75, 0.231, 12.624], [0.903, 3.997, 10.314], [10.154, 8.284, 14.178], [0.824, 5.577, 10.713], [0.328, 7.123, 8.818], [6.867, 8.708, 13.335], [6.038, 9.16, 12.037], [2.302, 3.397, 10.95], [0.644, 3.569, 8.726], [4.739, 2.2, 7.571], [10.146, 8.079, 6.444], [4.772, 8.794, 6.833], [10.155, 6.524, 11.379], [6.522, 4.073, 7.906], [7.016, 1.912, 6.294], [3.622, 9.763, 9.011], [6.17, 6.789, 7.953], [5.269, 0.068, 12.539], [5.922, 2.996, 6.815], [5.887, 7.631, 6.58], [7.466, 0.517, 10.182], [8.675, 8.676, 6.927], [0.253, 10.429, 12.137], [8.685, 10.321, 6.976], [9.009, 10.499, 10.281], [0.257, 4.085, 6.119], [2.465, 3.141, 6.743], [9.983, 6.066, 12.912], [2.119, 8.528, 7.262], [7.323, 1.287, 8.742], [10.026, 3.853, 7.572], [3.101, 0.407, 6.675], [5.366, 3.873, 5.555], [3.925, 4.051, 13.112], [0.922, 7.451, 7.324], [5.758, 1.62, 12.397], [2.347, 4.012, 13.513], [9.201, 5.213, 7.972], [1.53, 3.089, 12.404], [5.589, 5.33, 10.031], [3.167, 1.871, 7.423], [7.318, 8.254, 6.09], [9.782, 2.484, 22.316], [8.428, 9.487, 23.777], [3.177, 5.983, 23.786], [8.427, 5.983, 23.778], [9.795, 5.982, 22.309], [7.126, 4.231, 23.415], [9.795, 9.485, 22.308], [9.447, 5.938, 20.293], [5.834, 0.293, 18.084], [7.147, 9.359, 19.78], [1.88, 7.733, 23.416], [7.132, 7.734, 23.408], [1.872, 6.016, 19.298], [8.369, 0.747, 21.826], [5.978, 2.486, 23.844], [0.277, 2.909, 18.222], [8.527, 7.661, 19.718], [3.119, 4.226, 21.835], [9.363, 4.473, 18.11], [1.873, 0.735, 23.423], [7.03, 2.339, 19.866], [3.574, 5.905, 16.865], [6.7, 4.326, 18.193], [4.77, 7.962, 18.444], [6.63, 8.115, 15.241], [0.725, 2.484, 23.846], [5.648, 4.231, 22.031], [5.723, 2.535, 18.344], [2.925, 4.339, 19.665], [4.543, 5.984, 22.314], [0.399, 4.231, 22.033], [5.987, 5.989, 23.836], [1.784, 9.452, 20.037], [9.098, 0.194, 17.924], [3.132, 7.736, 21.832], [5.647, 0.738, 22.032], [4.531, 2.485, 22.323], [9.519, 2.49, 19.98], [2.658, 0.866, 19.698], [4.293, 5.985, 20.135], [5.988, 9.482, 23.838], [8.548, 1.006, 15.057], [5.658, 7.735, 22.02], [0.948, 0.95, 18.487], [7.126, 0.736, 23.415], [5.107, 9.492, 15.716], [4.542, 9.485, 22.316], [0.421, 9.456, 18.478], [3.169, 2.486, 23.804], [2.953, 7.766, 19.653], [8.37, 4.225, 21.827], [8.152, 4.398, 19.654], [0.736, 5.987, 23.84], [4.284, 9.627, 20.252], [3.176, 9.487, 23.788], [4.28, 2.238, 20.003], [0.399, 0.738, 22.032], [3.118, 0.747, 21.837], [5.372, 5.936, 18.115], [9.681, 7.853, 18.159], [1.874, 4.231, 23.422], [8.419, 2.486, 23.795], [1.86, 8.08, 17.95], [0.41, 7.734, 22.023], [7.056, 6.38, 19.373], [8.382, 7.736, 21.822], [8.308, 0.789, 19.704], [1.63, 6.279, 17.016], [9.616, 9.584, 20.196], [0.735, 9.481, 23.839], [3.275, 0.043, 17.898], [7.974, 9.022, 16.213], [9.921, 2.564, 16.441], [1.15, 8.817, 14.909], [8.418, 5.513, 16.504], [4.514, 2.021, 16.529], [0.342, 9.831, 16.202], [8.13, 6.658, 14.756], [10.362, 5.98, 15.704], [5.563, 9.378, 19.099], [3.54, 3.866, 16.406], [6.402, 6.53, 16.523], [6.579, 3.959, 14.013], [7.889, 3.87, 15.215], [4.539, 0.266, 16.726], [1.728, 2.779, 19.856], [4.829, 4.176, 14.522], [4.049, 5.414, 12.278], [4.33, 4.052, 18.235], [6.619, 2.25, 13.639], [9.098, 10.304, 16.195], [5.54, 6.006, 11.632], [1.752, 4.081, 17.456], [6.737, 5.144, 12.698]]}, "structure_after_r2SCAN": {"cell_angstrom": [10.5, 10.5, 29.0], "elements": "O Si O O O O Si O O O Si O O O Si O O Si O Si O Si O O O Si O Si Si O Si Si O O O O Si O O O O O Si O O O O O Si Si Si Si O O O O O O O O Si O O Si Si Si O O Si O Si O Hf O O O Hf Hf Hf O O O Hf Hf O O O Hf Hf O O Hf O O O O Hf O O Hf Hf Hf O O O O O O Hf O Hf O O O O O Hf O Hf Hf O Hf O Hf O O O O O O Hf O Hf O O O O O Hf Hf O O O O O Ge Mg O O O O Ge Mg O Ge O Ge O O O O O Ge Ge O O", "tags": "1010111101100101101110101000101111011100001000010010101001000001011011002222222111221221121211111221122211222111212121212121212122112212121112111111111111111111111111", "positions_angstrom": [[4.621, 2.826, 12.326], [9.276, 6.598, 8.871], [0.996, 10.025, 9.634], [2.996, 5.014, 5.154], [6.915, 1.747, 11.158], [5.319, 7.861, 11.584], [9.948, 6.897, 14.317], [10.34, 8.185, 11.164], [1.563, 6.036, 6.885], [8.912, 6.239, 10.41], [10.377, 9.758, 10.795], [9.256, 2.443, 7.439], [2.486, 1.594, 8.879], [7.696, 2.385, 16.958], [8.118, 1.306, 7.328], [6.679, 9.738, 10.529], [0.161, 3.391, 11.644], [5.619, 5.34, 8.425], [2.846, 0.351, 11.272], [2.48, 0.196, 9.709], [2.333, 7.64, 15.296], [3.418, 9.474, 7.408], [1.782, 1.813, 13.17], [8.483, 7.932, 8.353], [2.437, 9.885, 13.745], [4.455, 5.193, 5.857], [5.246, 6.572, 5.495], [1.819, 4.564, 6.222], [8.739, 2.661, 15.793], [4.248, 5.209, 7.515], [1.888, 0.332, 12.579], [0.958, 4.039, 10.291], [10.438, 8.433, 14.058], [0.895, 5.624, 10.64], [0.328, 7.123, 8.818], [7.056, 8.837, 13.173], [6.089, 9.276, 11.978], [2.379, 3.465, 10.899], [0.644, 3.569, 8.726], [4.739, 2.2, 7.571], [10.146, 8.079, 6.444], [4.772, 8.794, 6.833], [10.244, 6.572, 11.338], [6.522, 4.073, 7.906], [7.016, 1.912, 6.294], [3.622, 9.763, 9.011], [6.17, 6.789, 7.953], [5.361, 0.189, 12.524], [5.922, 2.996, 6.815], [5.887, 7.631, 6.58], [7.517, 0.587, 10.193], [8.675, 8.676, 6.927], [0.388, 10.471, 12.144], [8.685, 10.321, 6.976], [9.05, 10.568, 10.35], [0.257, 4.085, 6.119], [2.465, 3.141, 6.743], [10.198, 6.141, 12.88], [2.119, 8.528, 7.262], [7.323, 1.287, 8.742], [10.026, 3.853, 7.572], [3.101, 0.407, 6.675], [5.366, 3.873, 5.555], [4.043, 4.177, 13.068], [0.922, 7.451, 7.324], [5.864, 1.736, 12.396], [2.469, 4.105, 13.464], [9.201, 5.213, 7.972], [1.634, 3.183, 12.374], [5.622, 5.374, 10.025], [3.167, 1.871, 7.423], [7.318, 8.254, 6.09], [10.161, 2.81, 22.144], [8.806, 9.814, 23.605], [3.555, 6.31, 23.615], [8.806, 6.309, 23.606], [10.174, 6.309, 22.138], [7.504, 4.557, 23.244], [10.174, 9.811, 22.136], [9.812, 6.258, 20.123], [6.187, 0.589, 17.915], [7.524, 9.67, 19.616], [2.259, 8.059, 23.244], [7.511, 8.06, 23.236], [2.209, 6.326, 19.199], [8.747, 1.074, 21.654], [6.356, 2.812, 23.672], [0.612, 3.185, 18.054], [8.91, 7.976, 19.546], [3.498, 4.552, 21.663], [9.717, 4.758, 17.968], [2.251, 1.062, 23.252], [7.384, 2.633, 19.709], [3.864, 6.203, 16.805], [7.067, 4.63, 18.016], [5.151, 8.27, 18.287], [6.904, 8.357, 15.116], [1.104, 2.81, 23.674], [6.026, 4.557, 21.86], [6.086, 2.836, 18.19], [3.275, 4.64, 19.518], [4.922, 6.31, 22.142], [0.778, 4.557, 21.861], [6.366, 6.315, 23.664], [2.16, 9.769, 19.879], [9.458, 0.48, 17.761], [3.51, 8.062, 21.66], [6.025, 1.064, 21.86], [4.909, 2.811, 22.151], [9.888, 2.795, 19.814], [3.014, 1.186, 19.55], [4.658, 6.297, 19.962], [6.367, 9.808, 23.666], [8.89, 1.264, 14.91], [6.036, 8.062, 21.848], [1.31, 1.255, 18.308], [7.504, 1.063, 23.243], [5.434, 9.793, 15.564], [4.921, 9.812, 22.144], [0.806, 9.763, 18.316], [3.547, 2.813, 23.632], [3.325, 8.088, 19.486], [8.748, 4.551, 21.656], [8.517, 4.723, 19.499], [1.114, 6.313, 23.668], [4.665, 9.95, 20.084], [3.555, 9.813, 23.616], [4.635, 2.558, 19.848], [0.778, 1.064, 21.861], [3.496, 1.074, 21.665], [5.698, 6.222, 17.985], [10.082, 8.147, 17.996], [2.253, 4.557, 23.251], [8.798, 2.812, 23.623], [2.244, 8.38, 17.798], [0.788, 8.061, 21.851], [7.447, 6.696, 19.164], [8.761, 8.062, 21.65], [8.674, 1.1, 19.546], [1.916, 6.537, 16.95], [9.993, 9.9, 20.022], [1.114, 9.807, 23.667], [3.617, 0.355, 17.746], [8.268, 9.277, 16.062], [10.263, 2.895, 16.243], [1.413, 8.966, 14.814], [8.655, 5.733, 16.39], [4.872, 2.321, 16.387], [0.65, 10.064, 16.039], [8.38, 6.887, 14.641], [10.606, 6.198, 15.644], [5.942, 9.683, 18.936], [3.852, 4.154, 16.297], [6.647, 6.78, 16.348], [6.743, 4.119, 13.929], [8.131, 4.086, 15.037], [4.882, 0.568, 16.579], [2.076, 3.087, 19.701], [4.987, 4.362, 14.446], [4.115, 5.535, 12.228], [4.689, 4.338, 18.089], [6.742, 2.401, 13.606], [9.404, 10.547, 16.053], [5.603, 6.137, 11.594], [2.087, 4.368, 17.329], [6.84, 5.311, 12.62]]}, "run_times": ["melt and quench of 2 cells with the learned potential PET-MAD, 64 runs (166 atoms): 1,960 to 6,501 s each on 4 vCPUs (AMD EPYC, Intel Xeon).", "r²SCAN relaxation, 128 runs (166 atoms): 92 to 930 s each on 16 vCPUs (AMD EPYC, Intel Xeon).", "HSE06 single point, 4 runs (166 atoms): 463 to 975 s each on 16 vCPUs (AMD EPYC, Intel Xeon)."]}